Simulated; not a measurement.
{"molecule": "SiClI", "what": "The cross section and rate for the ionisation of chloroiodosilylene by electrons, with its polarisability, in the gas", "formula": "ClISi", "about": "Each species is calculated as one molecule in vacuum, in its lowest form found. Molecules are chosen to fill series, and some have never been made.", "series": ["The ions of MClI, in the gas", "The ions of SiIX, in the gas", "The ions of SiClX, in the gas", "The ions of SiHₙClI, in the gas", "The ions of SiFₙClI, in the gas", "The ions of SiClₙI, in the gas", "The ions of SiCl₂₋ₙIₙ, in the gas", "The ions of SiClBrₙI, in the gas", "The ions of SiClIₙ, in the gas"], "method": {"structure": "The lowest form found of the neutral, a singlet, from starts that the learned potential OrbMol-v2 proposed. It was relaxed in ωB97X-D3(BJ), in PySCF.", "cross_section": "The binary-encounter-Bethe (BEB) model of Kim and Rudd (Phys. Rev. A 50, 3954), a formula with no fitted constant, on the binding and kinetic energies of Hartree–Fock orbitals from PySCF 2.15.1. Those are in def2-TZVP. The level with the largest share (93%) of the orbital that ωB97X-D3(BJ)'s ion lacks is moved to ωB97M-V's vertical ionisation energy, as is any that lies above that, and the others keep Hartree–Fock's energies, which are often too deep. The rates depend strongly on those levels, so they're rougher than the peak. It's the total over all the ions that a collision gives, but leaves out excitation followed by autoionisation. Orbitals of like energies are listed together. Atoms beyond Ne have that basis uncontracted, and SBKJC core potentials, after Huo and Kim (Chem. Phys. Lett. 319, 576). Ionisation from those cores is left out.", "on_G₀W₀'s_levels": "The same sum, on ωB97X-D3(BJ)'s orbitals in that basis, with their binding energies from PySCF's G₀W₀ (density-fitted, by analytic continuation), and with no level moved. Each estimates a band of the photoelectron spectrum, without spin–orbit coupling, though beyond about 20 eV a real band often breaks up into satellites. Levels that DFT puts deeper than 40 eV only keep DFT's energies, and are marked so. A level's make-up is Löwdin's, in the free atoms' orbitals.", "dipole_and_polarisability": "ωB97M-V without its VV10 term, in PySCF, with all electrons in x2c-TZVPPall and diffuse functions. The polarisability is the electronic part alone, from the dipole in small static fields."}, "checks_against_measurements": ["On 13 measured peak cross sections of main-group molecules (etchants, CO2 and halides of Si, Ga, Ge and Sn), BEB on Hartree–Fock's levels is off by a mean of 1.54 Å² (20.6%), and it misses the limits that were set beforehand (20% in values, 50% in their differences, and 85% of those with the right sign). Its mean signed error is -9.8%, and its largest is 3.71 Å². Its differences between related molecules are 38% off, and 10 of the 11 that are clearly not zero have the right sign. On those 13, BEB on G₀W₀'s levels is off by 22.7%, and misses the limits too. On 7 more (alcohols, oxides of nitrogen and C2H2), which are too few to judge, the two are off by 12.5% and 20.6%, or 16.1% and 19.5% with a rough value for SiMe4.", "The rates, and the cross sections away from the peak, aren't checked.", "On 240 measured photoelectron bands up to 20 eV, of 50 small closed-shell molecules with no metal (matched in order), G₀W₀ is off by a mean of 0.24 eV (1.6%) and at most 1.0 eV, which passes the limit of 3% that was set beforehand. On 58 measured first bands of closed shells, many with heavy atoms, G₀W₀ is off by a mean of 0.15 eV (1.3%) and at most 0.5 eV, which passes the limit of 3% that was set beforehand. Radicals' aren't checked.", "On 16 measured polarisabilities (of hydrides, halides, three metallocenes and OsO4), ωB97M-V is off by a mean of 0.31 Å³ (3.6%), which passes the limit of 6% that was set beforehand, as do its trends. It had no case like this one, so this counts as unchecked."], "vertical_ionisation_energy_eV": {"ωB97M-V": 9.38, "PBE0-D3(BJ)": 9.26, "r²SCAN-D4": 9.15, "B2GP-PLYP-D3(BJ)": 9.28, "CCSD(T)": 9.38}, "Hartree–Fock_orbitals_[binding_eV,kinetic_eV,electrons]": [[9.5, 14.5, 2, "moved to the ionisation energy"], [10.5, 14.9, 2], [10.7, 12.9, 2], [13.4, 18.1, 2], [13.5, 21.1, 2], [13.9, 19.3, 2], [17.8, 15.1, 2], [24.8, 9.9, 2], [30.3, 13.8, 2]], "BEB_cross_section_Å²": {"10 eV": 0.142, "12 eV": 1.11, "15 eV": 3.03, "20 eV": 6.05, "30 eV": 9.51, "50 eV": 11.6, "70 eV": 11.5, "100 eV": 10.6, "200 eV": 7.77, "500 eV": 4.28, "1000 eV": 2.53}, "its_peak": {"eV": 58, "Å²": 11.7}, "BEB_rate_coefficient_for_Maxwellian_electrons_m³_per_s": {"kT = 2 eV": {"value": 5.3e-16, "with_the_methods'_highest_and_lowest_ionisation_energies": [5.3e-16, 5.7e-16]}, "kT = 3 eV": {"value": 3.9e-15, "with_the_methods'_highest_and_lowest_ionisation_energies": [3.9e-15, 4.1e-15]}, "kT = 5 eV": {"value": 2.2e-14, "with_the_methods'_highest_and_lowest_ionisation_energies": [2.2e-14, 2.3e-14]}, "kT = 10 eV": {"value": 1e-13, "with_the_methods'_highest_and_lowest_ionisation_energies": [1e-13, 1e-13]}}, "on_G₀W₀'s_levels": {"G₀W₀_levels_[binding_eV,kinetic_eV,electrons,make-up]": [[9.5, 15.2, 2, "37% I 5p, 24% Si 3s"], [10.1, 15.6, 2, "79% I 5p"], [10.4, 13.5, 2, "88% I 5p"], [12.7, 18.9, 2, "64% Cl 3p"], [12.8, 20.8, 2, "85% Cl 3p"], [13.1, 18.4, 2, "49% Cl 3p, 29% I 5p"], [16.5, 14.4, 2, "38% Si 3s, 36% Cl 3p"], [21.4, 10.1, 2, "82% I 5s"], [25.6, 13.8, 2, "82% Cl 3s"]], "BEB_cross_section_Å²": {"10 eV": 0.106, "12 eV": 1.2, "15 eV": 3.4, "20 eV": 6.64, "30 eV": 10.4, "50 eV": 12.5, "70 eV": 12.4, "100 eV": 11.4, "200 eV": 8.29, "500 eV": 4.55, "1000 eV": 2.68}, "its_peak": {"eV": 56, "Å²": 12.6}, "BEB_rate_coefficient_for_Maxwellian_electrons_m³_per_s": {"kT = 2 eV": 5.8e-16, "kT = 3 eV": 4.3e-15, "kT = 5 eV": 2.4e-14, "kT = 10 eV": 1.1e-13}, "agreement": "Its first level, at 9.51 eV, is within 1% of ωB97M-V's vertical ionisation energy without its spin–orbit shift. Its peak is 8% above that on Hartree–Fock's levels, and its rate at kT = 3 eV is 10% above theirs."}, "in_ωB97M-V": {"dipole_moment_D": 0.97, "mean_polarisability_Å³": 12.0}, "atoms_in_ωB97X-D3(BJ)_Å": "Si 0.000 0.000 0.000; Cl -1.880 -0.806 0.313; I 0.985 -1.675 -1.486", "run_times": ["ωB97X-D3(BJ) relaxations of a neutral species, with its vibrations, and its single points in four functionals and with spin–orbit coupling, and its ions at that structure, its Hartree–Fock orbitals and its dipole in small fields, in PySCF (3 atoms): 234 s on 4 vCPUs (AMD EPYC).", "ωB97X-D3(BJ) single points of a neutral and its cation, with the neutral's Hartree–Fock orbitals and G0W0 levels, in PySCF (3 atoms): 20 s on 4 vCPUs (AMD EPYC)."]}